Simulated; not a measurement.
{"formula": "BaNiCrS3", "space_group": "Cmcm", "property": "orbital make-up of the electronic states", "method": {"name": "r²SCAN, with Löwdin's projections of the states", "program": "our DFT code", "known_error": "In our tests on 61 crystals, our DFT code and VASP agreed within 0.05 eV on a centre and 1 point on a share nine times in ten, but another choice of orbitals often changes a share by 10 to 60% of itself, and typically moves a centre by 0.1 eV, or by 0.3 for an early metal's d and 0.7 for a metal's p."}, "notes": ["Our DFT code projects the states on free atoms' orbitals, made orthogonal by Löwdin's method, and our own script averages over energy, so counts and shares are approximate.", "A shell's centre is the mean energy of the middle 80% of its filled states, over all its element's atoms, and its marks are the means around their 10% and 90% points. Its count includes its share of the bonds, so a formally empty shell has one too.", "Energies are from the Fermi level, and states are counted down to −12 eV, or −17 for Ba 5p, Cr 3d and S 3p. A shell may have gaps between its marks, so its centre is a mean and needn't be a level. Weight in a distant band can pull a mark far out, and the centre too.", "Densities of states are of both spins, and are converged to about 5%, except beside narrow peaks and in dips. Those at the Fermi level are averaged over about 0.1 eV, so beside a steep edge they take in its tail.", "The rest of the states lies in shells that aren't named, such as most elements' outer s, or in no orbital, as between the atoms. Most metals' empty p shells aren't projected on, so their neighbours' counts and shares take in part of that weight.", "The empty d shell of Ba is projected on for the shares, and not for the counts.", "The d shell of Ba is wide enough to take in part of the neighbours' states, so its weight at the Fermi level can be too high.", "These states are calculated without spin–orbit coupling, which would split Ba 5p.", "The remaining notes are on the crystal's structure and ground state.", "Without a U, r²SCAN can turn an insulating sulfide or selenide with moments into a metal, as r²SCAN did GaV₄S₈ in our tests, though most such metals had no gap in HSE06 either.", "r²SCAN can give a metal moments that are too large, or that the real one lacks, and can choose the wrong order."], "structure": {"cell": {"a": 3.816, "b": 13.242, "c": 9.472}, "sites": [["Ba", "4c", 0, 0.2527, 0.25], ["Ni", "4c", 0, 0.5269, 0.25], ["Cr", "4a", 0, 0, 0], ["S", "4c", 0, 0.938, 0.25], ["S", "8f", 0, 0.3814, 0.5525]], "relaxed_in": "r²SCAN", "starting_structure": "a calculated one from the Alexandria database"}, "values": {"filled_shells": {"Ba 5p": {"electrons_per_atom": 6.0, "centre_eV": -13.63, "lower_mark_eV": -14.8, "upper_mark_eV": -12.7}, "Ni 3d": {"electrons_per_atom": 8.7, "centre_eV": -2.32, "lower_mark_eV": -4.7, "upper_mark_eV": -0.8}, "Cr 3d": {"electrons_per_atom": 4.7, "centre_eV": -2.9, "lower_mark_eV": -5.6, "upper_mark_eV": -1.3}, "S 3p": {"electrons_per_atom": 5.0, "centre_eV": -4.15, "lower_mark_eV": -5.9, "upper_mark_eV": -1.6}}, "states_at_the_fermi_level_per_eV_per_atom": 0.38, "mean_states_per_eV_per_atom_in_ranges_from_the_fermi_level": {"−1.5 to 0 eV": 0.56, "−0.3 to 0 eV": 0.28, "0 to 0.3 eV": 0.44, "0 to 1.5 eV": 0.36}, "shares_at_the_fermi_level_percent": {"Ni 3d": 45, "S 3p": 26, "Cr 3d": 18, "Ba 5d": 6, "the rest": 6}, "states_at_the_fermi_level_per_eV_per_atom_of_its_element": {"Ba 5d": 0.13, "Ni 3d": 1.03, "Cr 3d": 0.4, "S 3p": 0.19}}, "ground_state": {"method": "r²SCAN", "program": "our DFT code", "energy_above_hull_meV_per_atom": 73, "magnetic_order": "ferrimagnetic"}, "notes_on_the_results": {"notes": ["Within 1.5 eV of the Fermi level the density of states, per eV and atom and averaged over about 0.1 eV, is highest (1.14) at −1.15 eV. It stays above half of that from −2.53 to −0.83 eV, which reaches beyond those 1.5 eV. Within 1.5 eV of the Fermi level it is lowest (0.12) at +1.40 eV."]}, "run_times": {"this_property": ["Our DFT code, r²SCAN single point with density of states, 2 runs (12 atoms, 400 k-points, 2,268-point k-mesh for the density of states, spin-polarised): 1.7 to 1.9 min each on 16 vCPUs (AMD EPYC).", "Of these, the runs added for the analysis of the shells (methods run: r²SCAN) used 30 vCPU-minutes.", "Of these, the runs added for the analysis of the Fermi level (methods run: r²SCAN) used 27 vCPU-minutes.", "A calculation may also rest on runs that weren't added for it."]}}